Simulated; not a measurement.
{"formula": "SrZnSbH", "space_group": "P4/nmm", "property": "relaxed structure and formation energy", "method": {"name": "r²SCAN", "program": "dft", "known_error": "On compounds other than oxides and halides in our tests, it missed measured formation enthalpies by 0.06 eV per atom and volumes by 1.6% on average. Its competing phases and elements may have used any of our builds. Put on one zero, their energies agreed within 0.13 meV per atom in nine of ten, but about one magnetic run in fifty ended in another state."}, "notes": ["A learned potential took the relaxation's first steps, and DFT finished it. No distortion of lower symmetry was looked for, except any that an order of spins or orbitals brings, so the crystal may be unstable against one.", "The values with spin–orbit coupling rest on a further run, with no atom moved. All the others leave it out.", "The hull is built from a list of measured and predicted phases of these elements, in the same method. Most of those were relaxed by a learned potential and then loosely by DFT, which in a few left the potential's cell as it was.", "The formation energy leaves out zero-point energy, which matters with so much hydrogen.", "The formation energy is relative to fcc Sr (ferromagnetic in r²SCAN, unlike the real metal; the moments lower that metal by about 8 meV per Sr atom), hcp Zn, rhombohedral Sb and H₂ molecules."], "caution": "Some of these results are doubtful; see the notes after them.", "structure": {"origin_choice": 2, "cell": {"a": 4.331, "c": 9.157}, "sites": [["Sr", "2c", 0.25, 0.25, 0.3615], ["Zn", "2a", 0.75, 0.25, 0], ["Sb", "2c", 0.25, 0.25, 0.8173], ["H", "2b", 0.75, 0.25, 0.5]], "relaxed_in": "r²SCAN", "before_relaxation": {"source": "a calculated one, made by putting other elements into a structure from the Materials Project or the Crystallography Open Database and relaxing it with the learned potential PET-OMat", "space_group": "P4/nmm", "origin_choice": 2, "cell": {"a": 4.398, "c": 8.89}, "sites": [["Sr", "2c", 0.25, 0.25, 0.3621], ["Zn", "2a", 0.75, 0.25, 0], ["Sb", "2c", 0.25, 0.25, 0.8101], ["H", "2b", 0.75, 0.25, 0.5]]}}, "values": {"formation_energy_eV_per_atom": -0.658, "energy_above_hull_meV_per_atom": 94, "cohesive_energy_eV_per_atom": 2.69, "band_gap_eV": 0.0, "states_at_fermi_level_per_eV_per_atom": 0.016, "unenhanced_sommerfeld_coefficient_mJ_per_K2_per_mol_of_atoms": 0.04, "density_g_per_cm3": 5.33, "volume_Å3_per_atom": 21.47, "magnetic_order": "none", "formation_energy_with_spin_orbit_eV_per_atom": -0.657, "band_gap_with_spin_orbit_eV": 0.0, "states_at_fermi_level_with_spin_orbit_per_eV_per_atom": 0.014, "dimensions_of_bonding": 3, "is_polar": false, "nearest_neighbours_Å": {"Sr–H": 2.51, "Zn–Sb": 2.74}, "neighbours": {"Sr": "4 H at 2.51 Å and 4 Sb at 3.47 Å", "Zn": "4 Sb at 2.74 Å and 4 Zn at 3.06 Å", "Sb": "4 Zn at 2.74 Å and 4 Sr at 3.47 Å", "H": "4 Sr at 2.51 Å [HSr₄ tetrahedron, angles 105 to 119°]"}, "shortest_distances_of_other_pairs_Å": {"Sr–Zn": 3.96, "Sr–Sr": 3.98}, "lowest_mixture_of_other_formulas": [{"formula": "SrZnH4", "space_group": "Pnma", "share_of_atoms": 0.375, "formation_energy_eV_per_atom": -0.417, "structure_is_by_analogy": true}, {"formula": "Sr2ZnSb2", "space_group": "Ibam", "share_of_atoms": 0.312, "formation_energy_eV_per_atom": -1.023, "structure_is_by_analogy": true}, {"formula": "SrZn2Sb2", "space_group": "P-3m1", "share_of_atoms": 0.312, "formation_energy_eV_per_atom": -0.607, "structure_is_from": "the Materials Project"}], "energy_above_that_mixture_meV_per_atom": 8}, "notes_on_the_results": {"notes": ["The states at the Fermi level are averaged over about 0.1 eV. The mesh of k-points doesn't resolve so few, so they and the Sommerfeld coefficient are only rough.", "Through its 4 H, Sr shares edges with 4 Sr, and corners with 4 Sr (Sr–H–Sr 119°). That count leaves out Zn and Sb.", "The crystal lies 94 meV per atom above another structure of this formula, one from Alexandria in space group P3m1. That structure has a formation energy of −0.752 eV per atom and 21.4 Å³ per atom, and is listed with 4 atoms in its primitive cell. On its own mesh of k-points, that structure's gap is 1.6 eV in r²SCAN.", "No moments survive from a start with parallel spins.", "Any gap is under 0.05 eV, as the valence and conduction bands touch or nearly do. They are at most 0.04 eV apart.", "With spin–orbit coupling it has no gap, as the valence and conduction bands touch.", "Its bands, in r²SCAN, touch or overlap only slightly, and that functional can close a real gap."]}, "run_times": {"relaxation_and_ground_state": ["The learned potential PET-MAD, first guess at the structure, which DFT may not use (8 atoms): 19 s on 4 vCPUs (Intel Xeon).", "r²SCAN single point, 4 runs (8 atoms): from 9 s (64 k-points, spin-polarised) to 19 s (512 k-points) on 4 vCPUs (Intel Xeon), summing to 51 s.", "r²SCAN relaxation, 2 runs (8 atoms): 16 s (216 k-points, 3 steps) and 17 s (100 k-points, 6 steps) on 4 vCPUs (Intel Xeon).", "r²SCAN single point with band energies, 2 runs (8 atoms, 294 k-points): 7 s (bands at 144 k-points) and 18 s (bands at 413 k-points) on 16 vCPUs (Intel Xeon).", "r²SCAN single point with band energies (8 atoms, 294 k-points, bands at 10 k-points): 11 s on 4 vCPUs (Intel Xeon).", "r²SCAN single point with density of states (8 atoms, 128 k-points, 1,024-point k-mesh for the density of states): 15 s on 4 vCPUs (Intel Xeon).", "r²SCAN+SOC single point with density of states (8 atoms, 128 k-points, 1,024-point k-mesh for the density of states): 49 s on 16 vCPUs (Intel Xeon).", "r²SCAN+SOC single point with band energies (8 atoms, 128 k-points, bands at 11 k-points): 4 s on 16 vCPUs (AMD EPYC).", "Together these used 29 vCPU-minutes."]}}